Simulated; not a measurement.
{"formula": "Ti4GeSi7", "space_group": "I2_12_12_1", "property": "thermal expansion", "method": {"name": "the quasi-harmonic approximation to first order (Grüneisen's relation), by finite displacements in r²SCAN", "program": "The DFT code for the forces and stresses, with our own scripts for the phonons and their sums", "known_error": "In our test of r²SCAN on 24 metals, mostly elements, the mean coefficient near 300 K was typically 10% from the measured one, and nine in ten were within 27%, while along an axis r²SCAN and PBEsol differed by up to 7 × 10⁻⁶/K in seven metals, and by 17 in a layered one."}, "notes": ["The phonons are frozen waves at one special wavevector, in a supercell of 48 atoms, with the crystal pulled and pushed by up to 0.8%.", "The modes and the stiffness are kept as at 0 K, so above 300 K a real crystal's coefficient usually rises further than these do.", "The full quasi-harmonic approximation, which lets the crystal soften as it swells and here, as a simplification, takes each frequency as a straight line in the strain, is no surer than the first order.", "In our test, a finer set of wavevectors typically moved the Grüneisen parameter of a group of modes by under 0.1, but by up to 0.4, and its mean frequency by up to 6%.", "The listed modes are at the volume of 0 K, and their Grüneisen parameters are for pressure from all sides. A single mode's is less sure than a group's, above all at a low frequency.", "In a metal the axes are much less sure than their mean.", "Left out are defects, melting and other changes of phase, and any anharmonicity beyond the modes' shift with strain.", "A mean coefficient is over the directions, and at one temperature unless a range is named. The bulk moduli are Reuss's bound. Those at 0 and 300 K are the static lattice's at those temperatures' volumes, so they have only the softening that comes from swelling. The modes are grouped by frequency, and their Grüneisen parameters are weighted by heat capacity. Those, the thermal pressures and any compliances are at the volume of 0 K with zero-point motion, and the mean coefficient is the thermal pressure over three times the modulus there.", "Wavevectors q are in the reciprocal axes of the conventional cell."], "values": {"mean_linear_expansion_at_300_K_1e-6_per_K": 9.8, "expansion_by_axis_at_300_K_1e-6_per_K": {"a": 11.1, "b": 7.8, "c": 10.6}, "thermal_pressure_by_axis_at_300_K_MPa_per_K": {"a": 3.8, "b": 4.3, "c": 4.2}, "compliances_at_0_K_per_TPa": {"S11": 3.25, "S22": 2.67, "S33": 3.37, "S12": -0.19, "S13": -0.14, "S23": -0.72}, "mean_linear_expansion_by_temperature_1e-6_per_K": {"100 K": 4.0, "200 K": 8.3, "300 K": 9.8, "400 K": 10.5, "500 K": 10.8, "700 K": 11.1, "1000 K": 11.3, "1300 K": 11.4}, "mean_linear_expansion_from_300_to_1000_K_1e-6_per_K": 10.9, "fully_quasi_harmonic_expansion_at_300_K_1e-6_per_K": 10.3, "electrons_part_of_expansion_1e-6_per_K": 0.1, "mean_gruneisen_parameter_at_300_K": 1.61, "mean_frequency_by_third_of_the_modes_cm-1": {"lowest": 177, "middle": 264, "highest": 352}, "gruneisen_parameter_by_third_of_the_modes": {"lowest": 1.5, "middle": 1.8, "highest": 1.6}, "part_of_mean_expansion_by_third_of_the_modes_1e-6_per_K": {"lowest": 3.3, "middle": 3.5, "highest": 3.0}, "thermal_pressure_at_300_K_MPa_per_K": 4.1, "zero_point_swelling_percent_of_volume": 0.65, "volume_at_300_K_Å3_per_atom": 14.36, "density_at_300_K_g_per_cm3": 4.44, "static_bulk_modulus_GPa": 143, "bulk_modulus_at_0_K_GPa": 139, "bulk_modulus_at_300_K_GPa": 136, "heat_capacity_at_constant_pressure_at_300_K_J_per_K_mol_atoms": 22.2, "specific_heat_at_300_K_J_per_g_K": 0.579, "electrons_part_of_heat_capacity_J_per_K_mol_atoms": 0.2, "calculated_wavevectors": [{"at": "q = (0, 0, 1)", "modes_as_cm-1_and_gruneisen_parameter": [[110, 0.4], [120, 0.3], [123, 0.8], [128, 1.4], [131, 1.1], [147, 1.0], [151, 1.1], [155, 1.5], [156, 1.5], [157, 0.9], [173, 1.78], [178, 1.64], [182, 1.72], [190, 1.94], [200, 1.64], [201, 1.84], [204, 1.91], [207, 2.0], [214, 2.53], [216, 2.01], [219, 1.58], [222, 1.29], [222, 1.94], [230, 2.48], [234, 1.8], [235, 2.11], [238, 1.4], [240, 1.7], [243, 1.74], [245, 1.38], [248, 1.93], [254, 1.69], [255, 1.8], [260, 1.91], [263, 1.76], [263, 1.84], [265, 2.04], [266, 2.04], [272, 1.59], [275, 2.0], [276, 1.47], [277, 1.69], [279, 1.91], [281, 1.65], [285, 1.69], [290, 1.73], [299, 1.55], [299, 1.6], [305, 1.85], [307, 1.74], [307, 1.76], [308, 1.67], [309, 1.65], [315, 1.82], [318, 1.61], [318, 1.64], [327, 1.69], [328, 1.64], [346, 1.52], [352, 1.56], [358, 1.49], [362, 1.34], [365, 1.58], [367, 1.47], [372, 1.56], [382, 1.75], [382, 1.74], [383, 1.61], [397, 1.53], [410, 1.53], [411, 1.59], [414, 1.56]]}]}, "structure": {"cell": {"a": 8.28, "b": 8.553, "c": 9.618}, "sites": [["Ti", "4a", 0.2494, 0, 0.25], ["Ti", "4b", 0.25, 0.5006, 0], ["Ti", "4c", 0, 0.25, 0.3747], ["Ti", "4c", 0, 0.25, 0.8766], ["Ge", "4a", 0.5862, 0, 0.25], ["Si", "4a", 0.9164, 0, 0.25], ["Si", "8d", 0.0894, 0.0015, 0.0031], ["Si", "8d", 0.1624, 0.2509, 0.1257], ["Si", "8d", 0.1633, 0.2461, 0.6218]], "relaxed_in": "r²SCAN", "starting_structure": "an ordered model of a disordered alloy, made by putting other elements into a structure from the Materials Project or the Crystallography Open Database and relaxing it with the learned potential PET-OMat"}, "ground_state": {"method": "r²SCAN", "program": "dft", "energy_above_hull_meV_per_atom": 45, "magnetic_order": "none"}, "notes_on_the_results": {"notes": ["The wavevectors were chosen by the learned potentials PET-OMAD and PET-MAD, which give 10.9 and 13.0 × 10⁻⁶/K for the mean coefficient, on structures that the potentials relaxed and DFT didn't. In our tests on smaller cells such a set typically missed a denser one's mean coefficient by 1%, and one time in ten by 4%, and an axis by three times as much.", "No mode at these wavevectors has a negative Grüneisen parameter.", "In DFT the crystal has no imaginary mode at the wavevectors that were calculated for these numbers, near the volume that zero-point motion gives it. The electrons are smeared by 0.25 eV, which can hide an instability that comes from states near the Fermi level. The crystal is stable throughout the zone in the learned potentials PET-OMAD, PET-MAD and PET-OMat, on structures that the potentials relaxed and DFT didn't.", "A separate calculation of its harmonic spectrum, by frozen waves, found no imaginary mode at its own wavevectors."]}, "run_times": {"this_property": ["The learned potential PET-OMAD, relaxation, and quasi-harmonic phonons in supercells (24-atom unit cell): 5.2 min on 4 vCPUs (AMD EPYC).", "The learned potential PET-MAD, relaxation, and quasi-harmonic phonons in supercells (24-atom unit cell): 6.9 min on 4 vCPUs (Intel Xeon).", "The learned potential PET-OMat, relaxation, and quasi-harmonic phonons in supercells (24-atom unit cell): 3.6 min on 4 vCPUs (Intel Xeon).", "r²SCAN single point, 172 runs: from 22 s (24 atoms, 5×5×5 k-mesh) to 1.8 min (48 atoms, 48 k-points) on 16 vCPUs, summing to 2.5 h.", "Together these used 42 vCPU-hours."]}}